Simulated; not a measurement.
{"formula": "MgMn4Sn6", "space_group": "I-42m", "property": "altermagnetism and spin splitting", "method": {"name": "r²SCAN", "program": "dft", "known_error": "Its classing of a given order agreed with a second analysis for all 137 antiferromagnets in our tests, so it is as sure as the calculated order and structure."}, "notes": ["In the calculated order, spins are parallel out to 3.06 Å, and opposed in all of the Mn–Mn pairs at 4.90 Å and in half at 5.12 Å. The real crystal's pattern can be another.", "The values leave out spin–orbit coupling.", "The remaining notes are on the crystal's structure and ground state.", "r²SCAN puts grey tin, the reference for Sn, about 0.1 eV per atom too far below white tin, the metal (against the real difference in Mehl et al., arXiv:2010.07168). So a metal's formation energy can be about 0.1 eV too high for each Sn atom, as our fit to measured intermetallics also finds, with a wide scatter. That changes its energy above the hull only where elemental Sn is a competing phase.", "r²SCAN can give a metal moments that are too large, or that the real one lacks, and can choose the wrong order.", "r²SCAN's large moments on Mn made several metals' volumes over 5% too large in our tests."], "caution": "The crystal's structure or ground state is in some doubt; see the notes after the results.", "structure": {"cell": {"a": 6.854, "c": 9.998}, "sites": [["Mg", "2a", 0, 0, 0], ["Mn", "8i", 0.1577, 0.1577, 0.4295], ["Sn", "4c", 0, 0.5, 0], ["Sn", "8i", 0.1743, 0.1743, 0.725]], "relaxed_in": "r²SCAN", "starting_structure": "a calculated one from the Open Quantum Materials Database"}, "values": {"is_altermagnet": false, "largest_spin_moment_within_a_sphere_μB": 3.17, "best_other_order_less_best_altermagnet_meV_per_magnetic_atom": -58}, "ground_state": {"method": "r²SCAN", "program": "dft", "energy_above_hull_meV_per_atom": 146, "magnetic_order": "antiferromagnetic"}, "notes_on_the_results": {"notes": ["It isn't an altermagnet, since a translation takes one spin's atoms to the other's, which makes the two spins' bands the same at every k-point. Of the orders that were searched, the best altermagnet lies 58 meV per Mn higher. That compares the best order of each sort on the structure and k-points of the search's rougher runs, and so leaves out what each gains by relaxing.", "The remaining notes are on the crystal's structure and ground state.", "In its magnetic order, a distortion strains the crystal by up to 0.8% and shifts atoms by up to 0.03 Å, which is averaged out in the structure that is given."]}}